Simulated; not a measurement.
{"formula": "ZrMoSi", "space_group": "I4/mmm", "property": "orbital make-up of the electronic states", "method": {"name": "r²SCAN, with Löwdin's projections of the states", "program": "our DFT code", "known_error": "In our tests on 61 crystals, our DFT code and VASP agreed within 0.05 eV on a centre and 1 point on a share nine times in ten, but another choice of orbitals often changes a share by 10 to 60% of itself, and typically moves a centre by 0.1 eV, or by 0.3 for an early metal's d and 0.7 for a metal's p."}, "notes": ["Our DFT code projects the states on free atoms' orbitals, made orthogonal by Löwdin's method, and our own script averages over energy, so counts and shares are approximate.", "A shell's centre is the mean energy of the middle 80% of its filled states, over all its element's atoms, and its marks are the means around their 10% and 90% points. Its count includes its share of the bonds, so a formally empty shell has one too.", "Energies are from the Fermi level, and states are counted down to −17 eV. A shell may have gaps between its marks, so its centre is a mean and needn't be a level. Weight in a distant band can pull a mark far out, and the centre too.", "Densities of states are of both spins, and are converged to about 5%, except beside narrow peaks and in dips. Those at the Fermi level are averaged over about 0.1 eV, so beside a steep edge they take in its tail.", "The rest of the states lies in shells that aren't named, such as most elements' outer s, or in no orbital, as between the atoms. Most metals' empty p shells aren't projected on, so their neighbours' counts and shares take in part of that weight."], "caution": "The crystal's structure or ground state is in some doubt; see the notes after the results.", "values": {"filled_shells": {"Zr 4d": {"electrons_per_atom": 3.1, "centre_eV": -2.39, "lower_mark_eV": -5.9, "upper_mark_eV": -0.7}, "Mo 4d": {"electrons_per_atom": 5.3, "centre_eV": -3.06, "lower_mark_eV": -5.6, "upper_mark_eV": -1.1}, "Si 3p": {"electrons_per_atom": 3.0, "centre_eV": -3.48, "lower_mark_eV": -5.3, "upper_mark_eV": -1.6}}, "states_at_the_fermi_level_per_eV_per_atom": 0.47, "mean_states_per_eV_per_atom_in_ranges_from_the_fermi_level": {"−1.5 to 0 eV": 0.53, "−0.3 to 0 eV": 0.39, "0 to 0.3 eV": 0.58, "0 to 1.5 eV": 0.89}, "shares_at_the_fermi_level_percent": {"Mo 4d": 47, "Zr 4d": 35, "Si 3p": 11, "the rest": 7}, "states_at_the_fermi_level_per_eV_per_atom_of_its_element": {"Zr 4d": 0.49, "Mo 4d": 0.66, "Si 3p": 0.16}}, "structure": {"cell": {"a": 3.785, "c": 14.375}, "sites": [["Zr", "4e", 0, 0, 0.1741], ["Mo", "4c", 0, 0.5, 0], ["Si", "4e", 0, 0, 0.3692]], "relaxed_in": "r²SCAN", "starting_structure": "a calculated one from the Alexandria database"}, "ground_state": {"method": "r²SCAN", "program": "our DFT code", "energy_above_hull_meV_per_atom": 86, "magnetic_order": "none"}, "notes_on_the_results": {"notes": ["Within 1.5 eV of the Fermi level the density of states, per eV and atom and averaged over about 0.1 eV, is highest (1.12) at −1.40 eV. It stays above half of that from −1.83 to −1.07 eV, which reaches beyond those 1.5 eV. Within 1.5 eV of the Fermi level it is lowest (0.31) at −0.35 eV.", "The remaining notes are on the crystal's structure and ground state.", "The crystal's relaxation began in space group Immm with 6 atoms in the primitive cell, and ended within 0.03 Å of the higher symmetry of space group I4/mmm.", "The crystal lies 86 meV per atom above another structure of this formula, one from the Materials Project in space group Pnma."]}, "run_times": {"this_property": ["Our DFT code, r²SCAN single point with density of states (6 atoms, 10×10×10 k-mesh, 18×18×18 k-mesh for the density of states): 26 s on 16 vCPUs (Intel Xeon)."]}}